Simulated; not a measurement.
{"formula": "La4AsP3", "space_group": "Cmmm", "property": "relaxed structure and formation energy", "method": {"name": "r²SCAN+rVV10", "program": "dft", "known_error": "On compounds with a large volume per atom in our tests, it missed measured formation enthalpies by 0.06 eV per atom and volumes by 1.7% on average. Its competing phases and elements may have used any of our builds. Put on one zero, their energies agreed within 0.13 meV per atom in nine of ten, but about one magnetic run in fifty ended in another state."}, "notes": ["A learned potential took the relaxation's first steps, and DFT finished it. No distortion of lower symmetry was looked for, except any that an order of spins or orbitals brings, so the crystal may be unstable against one.", "The hull is built from a list of measured and predicted phases of these elements, in the same method. Most of those were relaxed by a learned potential and then loosely by DFT, which in a few left the potential's cell as it was.", "A label such as La1 counts that element's sites, in the structure's order.", "The formation energy is relative to double hcp La, grey As and black P (measured enthalpies usually start from red P or else from white P, which lies higher).", "Our list of phases has no other structure of this formula, so none was compared."], "caution": "Some of these results are doubtful; see the notes after them.", "structure": {"cell": {"a": 8.602, "b": 12.162, "c": 4.3}, "sites": [["La", "4g", 0.2466, 0, 0], ["La", "4j", 0, 0.2483, 0.5], ["As", "2c", 0.5, 0, 0.5], ["P", "2d", 0, 0, 0.5], ["P", "4e", 0.25, 0.25, 0]], "relaxed_in": "r²SCAN+rVV10", "before_relaxation": {"source": "a calculated one from the Alexandria database", "space_group": "Cmmm", "cell": {"a": 8.609, "b": 12.166, "c": 4.303}, "sites": [["La", "4g", 0.246, 0, 0], ["La", "4j", 0, 0.248, 0.5], ["As", "2c", 0.5, 0, 0.5], ["P", "2d", 0, 0, 0.5], ["P", "4e", 0.25, 0.25, 0]]}}, "values": {"formation_energy_eV_per_atom": -1.82, "energy_above_hull_meV_per_atom": 3, "cohesive_energy_eV_per_atom": 5.65, "band_gap_eV": 0.0, "states_at_fermi_level_per_eV_per_atom": 0.017, "unenhanced_sommerfeld_coefficient_mJ_per_K2_per_mol_of_atoms": 0.04, "density_g_per_cm3": 5.34, "volume_Å3_per_atom": 28.11, "magnetic_order": "none", "dimensions_of_bonding": 3, "is_polar": false, "nearest_neighbours_Å": {"La–P": 3.02, "La–As": 3.06}, "neighbours": {"La1": "4 P (2 at 3.02 and 2 at 3.04 Å) and 2 As at 3.06 Å [LaP₄As₂ octahedron]", "La2": "5 P (1 at 3.02 and 4 at 3.04 Å) and 1 As at 3.06 Å [LaP₅As octahedron]", "As": "6 La at 3.06 Å", "P1": "6 La at 3.02 Å", "P2": "6 La at 3.04 Å"}, "lowest_mixture_of_other_formulas": [{"formula": "LaP", "space_group": "Fm-3m", "share_of_atoms": 0.75, "formation_energy_eV_per_atom": -1.819, "structure_is_from": "the Materials Project"}, {"formula": "LaAs", "space_group": "Fm-3m", "share_of_atoms": 0.25, "formation_energy_eV_per_atom": -1.834, "structure_is_from": "the Materials Project"}], "energy_above_that_mixture_meV_per_atom": 3}, "notes_on_the_results": {"notes": ["The states at the Fermi level are averaged over about 0.1 eV. The mesh of k-points doesn't resolve so few, so they and the Sommerfeld coefficient are only rough.", "Through its 2 As and 4 P, La1 shares edges with 12 La, and corners with 6 La (La–P/As–La 180°). Through its 1 As and 5 P, La2 shares edges with 12 La, and corners with 6 La (La–P/As–La 180°).", "The relaxed crystal is itself among the listed phases, one from Alexandria.", "No lower state came from starting with parallel spins.", "Any gap is under 0.05 eV, as the valence and conduction bands touch or nearly do. They are at most 0.03 eV apart.", "Its bands, in r²SCAN+rVV10, touch or overlap only slightly, and that functional can close a real gap."]}, "run_times": {"relaxation_and_ground_state": ["The learned potential PET-MAD, first guess at the structure, which DFT may not use (8 atoms): 13 s on 4 vCPUs (AMD EPYC).", "r²SCAN+rVV10 single point, 5 runs (8 atoms): from 11 s (128 k-points, light settings) to 20 s (384 k-points) on 4 vCPUs (AMD EPYC), summing to 72 s.", "r²SCAN+rVV10 relaxation (8 atoms, 180 k-points, 5 steps): 10 s on 16 vCPUs (AMD EPYC).", "r²SCAN+rVV10 single point with band energies, 2 runs (8 atoms, 224 k-points): 12 s (bands at 168 k-points) and 18 s (bands at 520 k-points) on 16 vCPUs (AMD EPYC).", "r²SCAN+rVV10 single point with band energies (8 atoms, 224 k-points, bands at 15 k-points): 16 s on 4 vCPUs (AMD EPYC).", "Together these used 17 vCPU-minutes."]}}